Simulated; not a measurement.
{"series": "The size of Ni on a site of Al in metals", "what_changes": "the host", "about": "These values are gathered from the members' own records, and the series may have further members that aren't given here. A pair of members is compared in the methods that have both. The methods disagree on it if two put it in opposite orders, each by more than any stated margin, and it's otherwise too close to tell if one is within that margin. Signs are counted likewise. A percentage is null where the mean size is within the margin. Agreement between methods doesn't show that they're right.", "quantities": [{"quantity": "the relaxation volume, in Å³", "methods_and_checks": ["Plane-wave PAW DFT, from supercells' stresses, with each method on its own lattice. On about 4×4×4 k-points the main method (PBEsol, or RPBE in Fe, Co and Ni) missed 63 measured volumes of solutes and vacancies in elemental metals by just over 25% of their mean size on average, with every clear sign right, which narrowly fails a mark that was set beforehand. It was worst in iron and for both vacancies that were checked, whose contractions came out about twice the measured ones. No compound was checked. The series' departures from straight lines depend on the k-mesh, and are unsure."], "members": [{"member": "B2 NiAl", "PBEsol": -3.2, "r²SCAN": -3.1, "RPBE": -2.7}, {"member": "B2 RuAl", "PBEsol": -2.5, "r²SCAN": -2.4, "RPBE": -2.2}, {"member": "L1₂ Al3Sc", "PBEsol": -6.1, "r²SCAN": -5.8, "RPBE": -5.7}, {"member": "θ-phase CuAl2", "PBEsol": -7.4, "r²SCAN": -7.1, "RPBE": -6.8}], "agreement": {"margin": 0.7, "all methods": {"on_each_member's_sign": {"agree": 4, "disagree": 0}, "on_each_pair's_order": {"agree": 5, "disagree": 0, "too_close_to_tell": 1}}, "r²SCAN against PBEsol": {"on_each_member's_sign": {"agree": 4, "disagree": 0}, "on_each_pair's_order": {"agree": 5, "disagree": 0, "too_close_to_tell": 1}, "mean_difference": 0.2, "mean_absolute_difference_as_percent_of_the_mean_size": 4.2, "mean_absolute_difference_in_changes_between_members_as_percent_of_their_mean_size": 4.5}, "RPBE against PBEsol": {"on_each_member's_sign": {"agree": 4, "disagree": 0}, "on_each_pair's_order": {"agree": 5, "disagree": 0, "too_close_to_tell": 1}, "mean_difference": 0.45, "mean_absolute_difference_as_percent_of_the_mean_size": 9.4, "mean_absolute_difference_in_changes_between_members_as_percent_of_their_mean_size": 5.7}}}]}